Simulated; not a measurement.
{"formula": "Cs2CoO3", "space_group": "Cmce", "property": "refractive index and optical absorption", "method": {"name": "r²SCAN+U by independent particles, moved to HSE06's gap, without excitons, local fields, phonons or spin–orbit coupling", "program": "dft", "known_error": "We have no test on magnets, and in our tests on 54 other crystals with direct gaps over 1.2 eV, it missed the refractive index measured below the gap by 3% on average."}, "notes": ["In a magnet one shift for all transitions is crude, and those within an ion's own shell, which colour many such crystals, are missing.", "The onsets share the error of HSE06's gap. In our tests on 44 magnetic insulators of 3d metals, HSE06 missed the measured gap, mostly an edge of absorption, by 0.7 eV on average, and was usually too wide.", "The remaining notes are on the crystal's structure and ground state.", "In our tests on oxides, the gap in r²SCAN with a U missed measured ones by 0.5 eV on average, and was about as often too wide as too narrow.", "r²SCAN+U can choose the wrong magnetic order, or give one to a crystal that really has none."], "structure": {"cell": {"a": 5.995, "b": 12.58, "c": 13.794}, "sites": [["Cs", "8f", 0, 0.0562, 0.1395], ["Cs", "8f", 0, 0.1377, 0.574], ["Co", "8f", 0, 0.2396, 0.3239], ["O", "8e", 0.25, 0.2659, 0.25], ["O", "8f", 0, 0.1044, 0.3563], ["O", "8f", 0, 0.1767, 0.9252]], "relaxed_in": "r²SCAN+U (U = 2.3 eV on Co)", "starting_structure": "a calculated one from the Materials Project"}, "values": {"refractive_index_at_long_wavelengths": 1.93, "electronic_permittivity": 3.72, "refractive_index_at_589_nm": 2.04, "refractive_index_at_589_nm_by_polarisation": {"along a": 2.03, "along b": 2.04, "along c": 2.05}, "birefringence_at_long_wavelengths": 0.021, "birefringence_at_589_nm": 0.022, "abbe_number": 9.2, "onset_of_direct_absorption_at_1_per_μm_eV": 3.09, "onset_above_band_gap_eV": 0.05, "onset_of_direct_absorption_at_10_per_μm_eV": 3.1, "direct_absorption_at_589_nm_per_μm": 0, "efficiency_of_an_ideal_solar_cell_0.5_μm_thick_by_direct_absorption_percent": 3.5}, "ground_state": {"method": "r²SCAN+U", "program": "dft", "energy_above_hull_meV_per_atom": 0, "magnetic_order": "antiferromagnetic"}, "notes_on_the_results": {"notes": ["Every transition is moved up by 1.28 eV, which makes the least direct gap 3.09 eV, as in HSE06. The band gap in HSE06 is 3.04 eV, and without phonons nothing is absorbed between the two.", "The transition across r²SCAN+U's least direct gap is weak: its Kane energy 2|p|²/m is 0.07 eV, as a mean over polarisations (0.00 along a, 0.00 along b and 0.20 along c). Several states lie at each end, and the Kane energy is summed over those at one end. The first transition at that point whose mean Kane energy is 1 eV or more lies 1.16 eV higher. But absorption is strong just above that gap, so the transition across the least direct gap doesn't describe the edge.", "The polarisations' onsets lie close together: their spread, from where one reaches 1 per μm to where all do, is 0.01 eV.", "Up to 10 eV, the mean ε₂, smoothed, has peaks of 5.2 at 4.4 eV, 1.9 at 5.8 eV and 4.0 at 6.8 eV.", "Sunlight (AM1.5G) offers 1.6 mA/cm² above the band gap of 3.04 eV, of which a film 500 nm thick on a mirror, with no reflection at its front, absorbs 1.4. With only the radiative loss of a perfect absorber with that gap, a film's efficiency would be 3.5%."]}, "run_times": {"this_property": ["HSE06 single point with band energies (48 atoms, 6 k-points, bands at 7 k-points, spin-polarised): 2.8 min on 32 vCPUs (AMD EPYC).", "r²SCAN+U single point with independent-particle optics, 2 runs (48 atoms, 40 k-points, spin-polarised): 3.5 min (1 k-point for the optics, 118 empty bands) and 81 min (235 empty bands) on 16 vCPUs (AMD EPYC).", "Together these used 24 vCPU-hours."]}}